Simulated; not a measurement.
{"formula": "BaV2F12", "space_group": "C2", "property": "refractive index and optical absorption", "method": {"name": "r²SCAN+rVV10 by independent particles, moved to HSE06's gap, without excitons, local fields, phonons or spin–orbit coupling", "program": "dft", "known_error": "In our tests on 54 crystals with direct gaps over 1.2 eV, it missed the refractive index measured below the gap by 3% on average, while Abbe numbers were about a quarter too high, and absorption near the edge was often only half the measured."}, "notes": ["Local fields would lower the index and the absorption most for light polarised perpendicular to its layers. In our tests on four layered semiconductors, that index less the one within the layers was 0.2 to 0.6 too high, so a large birefringence may be half the real one, and a small one many times too small or of the wrong sign.", "The onsets share the error of HSE06's gap. We have no test on such crystals, and in our tests on other compounds of early transition metals HSE06 was usually wider than the measured gap, mostly an edge of absorption, by 0.4 to 1.0 eV.", "Coordinates of k are in the reciprocal axes of the conventional cell.", "The remaining notes are on the crystal's structure and ground state.", "The gap of a halide in r²SCAN+rVV10 is typically 25 to 35% too narrow, by our tests."], "values": {"refractive_index_at_long_wavelengths": 1.7, "electronic_permittivity": 2.88, "refractive_index_at_589_nm": 1.73, "refractive_index_at_589_nm_by_polarisation": {"nearly perpendicular to the ab plane": 1.72, "at 6° from a": 1.74, "along b": 1.74}, "birefringence_at_long_wavelengths": 0.017, "birefringence_at_589_nm": 0.02, "abbe_number": 27, "onset_of_direct_absorption_at_1_per_μm_eV": 5.03, "onset_above_band_gap_eV": 0.05, "onset_of_direct_absorption_at_10_per_μm_eV": 5.11, "direct_absorption_at_589_nm_per_μm": 0, "efficiency_of_an_ideal_solar_cell_0.5_μm_thick_by_direct_absorption_percent": 0.0}, "structure": {"cell": {"a": 4.798, "b": 9.317, "c": 9.569, "beta": 100.89}, "sites": [["Ba", "2a", 0, 0, 0], ["V", "4c", 0.0091, 0.3045, 0.7324], ["F", "4c", 0.0845, 0.4492, 0.1508], ["F", "4c", 0.1315, 0.1642, 0.6443], ["F", "4c", 0.1946, 0.9138, 0.281], ["F", "4c", 0.2116, 0.3752, 0.4126], ["F", "4c", 0.2343, 0.2402, 0.9044], ["F", "4c", 0.2412, 0.6986, 0.787]], "relaxed_in": "r²SCAN+rVV10", "starting_structure": "a guess, made by putting other elements into another crystal's structure, and relaxing or resizing it with learned potentials"}, "ground_state": {"method": "r²SCAN+rVV10", "program": "dft", "energy_above_hull_meV_per_atom": 0, "magnetic_order": "none"}, "notes_on_the_results": {"notes": ["Every transition is moved up by 1.49 eV, which makes the least direct gap 4.98 eV, as in HSE06. That is also its band gap.", "The transition across r²SCAN+rVV10's least direct gap, at the zone-boundary point k = (0, 0, 0.5), is weak: its Kane energy 2|p|²/m is 0.02 eV, as a mean over polarisations. No transition at that point up to 3.0 eV higher has a mean Kane energy of 1 eV.", "Some polarisation reaches 1 per μm at 5.02 eV, and at 5.10 eV all of them do, a spread of 0.08 eV. The first polarisation lies along b and the last at 6° from c, 90° apart.", "Up to 12 eV, the mean ε₂, smoothed, has peaks of 6.7 at 6.1 eV, 2.0 at 7.2 eV, 4.0 at 9.0 eV and 4.8 at 10.2 eV.", "The remaining notes are on the crystal's structure and ground state.", "The crystal's relaxation began in space group P1 with 15 atoms in the primitive cell, and ended within 0.03 Å of the higher symmetry of space group C2."]}, "run_times": {"this_property": ["HSE06 single point with band energies (15 atoms, 32 k-points, bands at 4 k-points): 24 s on 16 vCPUs (AMD EPYC).", "r²SCAN+rVV10 single point with independent-particle optics, 2 runs (15 atoms, 96 k-points): 30 s (1 k-point for the optics, 39 empty bands) and 2.4 min (61 empty bands) on 16 vCPUs (AMD EPYC).", "Together these used 53 vCPU-minutes."]}}